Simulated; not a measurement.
{"formula": "Pt8Cu2Sb", "space_group": "C2/m", "property": "plasma frequency and Fermi velocity", "method": {"name": "r²SCAN", "program": "The DFT code and BoltzTraP2 26.3.1", "known_error": "In our tests on 28 metals, its plasma frequencies missed the measured ones by 13% in the median and were mostly too high, most of all in the magnets Fe and FeSn, at 1.7 and 2.6 times the measured."}, "notes": ["BoltzTraP2 interpolated the bands from 15940 irreducible k-points. The sums over the Fermi surface are at 300 K, without spin–orbit coupling. The plasma frequency is Drude's, unscreened. All electrons are taken to have one mean free path λ, which isn't calculated. Correlations that make electrons heavier are left out."], "structure": {"cell": {"a": 14.043, "b": 4.011, "c": 6.122, "beta": 104.91}, "sites": [["Pt", "4i", 0.0958, 0, 0.4559], ["Pt", "4i", 0.1824, 0, 0.919], ["Pt", "4i", 0.3536, 0, 0.7954], ["Pt", "4i", 0.4505, 0, 0.2735], ["Cu", "4i", 0.2732, 0, 0.3625], ["Sb", "2a", 0, 0, 0]], "relaxed_in": "r²SCAN", "starting_structure": "a calculated one from the Alexandria database"}, "values": {"plasma_frequency_eV": 3.19, "rms_fermi_velocity_1e5_m_per_s": 2.7, "resistivity_times_mean_free_path_1e-16_ohm_m2": 15.8, "lowest_plasma_frequency_eV": 3.08, "highest_plasma_frequency_eV": 3.35, "resistivity_times_mean_free_path_along_best_axis_1e-16_ohm_m2": 14.9, "resistivity_times_mean_free_path_along_worst_axis_1e-16_ohm_m2": 16.5}, "ground_state": {"method": "r²SCAN", "program": "dft", "energy_above_hull_meV_per_atom": 80, "magnetic_order": "none"}, "notes_on_the_results": {"notes": ["The plasma frequency is 3.35 eV along a, 3.12 normal to the ab plane and 3.08 along b, with a root mean square of 3.19. On their own k-mesh, these sums have 0.81 states per eV and atom at the Fermi level.", "The resistivity times λ is 14.9 × 10⁻¹⁶ Ω m² along b, 16.2 at 18° from c and 16.5 at 18° from the normal to the bc plane, with a harmonic mean of 15.8."]}, "run_times": {"this_property": ["r²SCAN single point with band energies, 37 runs (11 atoms, 315 k-points): from 11 s (bands at 476 k-points) to 60 s (bands at 937 k-points) on 16 vCPUs, summing to 17 min.", "BoltzTraP2, band interpolation and Boltzmann transport, 4 runs (11 atoms, 9 bands): from 4 s (128 irreducible k-points) to 45 s (2,691 irreducible k-points) on 4 vCPUs, summing to 59 s.", "BoltzTraP2, band interpolation and Boltzmann transport, 2 runs (11 atoms, 9 bands): 2.9 min (7,352 irreducible k-points) and 18 min (15,940 irreducible k-points) on 32 vCPUs.", "Together these used 16 vCPU-hours."]}}